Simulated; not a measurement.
{"formula": "Ra2YCo3O7", "space_group": "P2/m", "property": "electric field gradients and quadrupole couplings", "method": {"name": "r²SCAN+U (U = 2.3 eV on Co)", "program": "dft", "known_error": "In our tests on 74 crystals, none a known magnet or with a U, 83 quadrupole couplings lay typically 10% from the measured ones, but small ones can be far off, and in four salts with nearly degenerate d orbitals Fe's Mössbauer splittings were mostly 1.6 to 3 times too large."}, "notes": ["The gradients are for atoms at rest. Vzz is the tensor's principal value of largest size. A coupling is the size of eQVzz/h, for the isotope's tabulated quadrupole moment Q (Stone, IAEA, INDC(NDS)-0833, 2021). A site's number counts its element's sites in the structure's order.", "We haven't compared a gradient at Ra with measurement, so the known error doesn't cover it.", "The values leave out spin–orbit coupling.", "The remaining notes are on the crystal's structure and ground state.", "Nearly all the compounds of Ra from which the hull is built are copies of like elements' compounds, so a missing competing phase is likelier than usual.", "r²SCAN+U can choose the wrong magnetic order, or give one to a crystal that really has none.", "With a U, an order of the d orbitals can distort a crystal far more than it really does."], "caution": "Some of these results are doubtful; see the notes after them.", "values": {"sites": {"Ra": {"Vzz_1e21_V_per_m2": -24.5, "asymmetry": 0.59}, "Y": {"Vzz_1e21_V_per_m2": -1.08, "asymmetry": 0.22}, "Co1": {"Vzz_1e21_V_per_m2": -5.84, "asymmetry": 0.35, "Vzz_axis": "at 84° to its shortest bond (to O)", "isotope": "59Co", "quadrupole_coupling_size_MHz": 59.3, "highest_NQR_line_MHz": 12.5}, "Co2": {"Vzz_1e21_V_per_m2": -6.79, "asymmetry": 0.77, "isotope": "59Co", "quadrupole_coupling_size_MHz": 69.0, "highest_NQR_line_MHz": 13.9}, "O1": {"Vzz_1e21_V_per_m2": 13.2, "asymmetry": 0.46, "isotope": "17O", "quadrupole_coupling_size_MHz": 8.16, "highest_NQR_line_MHz": 2.36}, "O2": {"Vzz_1e21_V_per_m2": 7.34, "asymmetry": 0.25, "isotope": "17O", "quadrupole_coupling_size_MHz": 4.55, "highest_NQR_line_MHz": 1.35}, "O3": {"Vzz_1e21_V_per_m2": 7.6, "asymmetry": 0.21, "isotope": "17O", "quadrupole_coupling_size_MHz": 4.7, "highest_NQR_line_MHz": 1.4}, "O4": {"Vzz_1e21_V_per_m2": 9.56, "asymmetry": 0.42, "isotope": "17O", "quadrupole_coupling_size_MHz": 5.92, "highest_NQR_line_MHz": 1.72}}}, "structure": {"cell": {"a": 3.969, "b": 3.945, "c": 11.604, "beta": 90.42}, "sites": [["Ra", "2m", 0.0086, 0, 0.3178], ["Y", "1a", 0, 0, 0], ["Co", "1h", 0.5, 0.5, 0.5], ["Co", "2n", 0.4971, 0.5, 0.849], ["O", "1f", 0, 0.5, 0.5], ["O", "2m", 0.4974, 0, 0.8785], ["O", "2n", 0.0024, 0.5, 0.1207], ["O", "2n", 0.4949, 0.5, 0.6615]], "relaxed_in": "r²SCAN+U (U = 2.3 eV on Co)", "starting_structure": "a guess, made by putting other elements into another crystal's structure, with its cell estimated from like compounds, by learned potentials and a fit to DFT's volumes"}, "ground_state": {"method": "r²SCAN+U", "program": "dft", "energy_above_hull_meV_per_atom": 63, "magnetic_order": "ferrimagnetic", "kind_of_order_is_decided_in_this_method": false}, "notes_on_the_results": {"notes": ["By Löwdin's projections, Co1's d orbitals hold 7.21 electrons, and dxy + dx²−y² − (dxz + dyz)/2 − dz² is −0.75, with z along the axis of Vzz; Co2's d orbitals hold 7.21 electrons, and dxy + dx²−y² − (dxz + dyz)/2 − dz² is −0.31, with z along the axis of Vzz. These counts move charge from anions to cations, so they compare only between sites with like neighbours, and to about 0.03 electron. A positive imbalance makes Vzz more positive, but uneven p orbitals, which aren't counted, often outweigh it.", "At Ra, Y, O1, O2, O3 and O4, a coarser mesh of k-points may change the gradient by up to a quarter, or by 0.04 × 10²¹ V/m² where it is small.", "The gradients are those of the magnetic state, whose order, uneven filling of the orbitals or slight distortion can give a site a gradient or an asymmetry that the structure's symmetry forbids. Where it makes a site's atoms differ, the largest is given. Vzz runs from −6.79 to +5.73 at Co2 and from +9.22 to +9.56 at O4. An NQR line leaves out the hyperfine field of that order, which would split it.", "The remaining notes are on the crystal's structure and ground state.", "The crystal's structure is within 0.1 Å of space group Pmmm.", "The crystal's relaxation began in space group Pmmm with 13 atoms in the primitive cell, and didn't keep that symmetry.", "The magnetic order is undecided, since the lowest states are too close to rank with confidence.", "The electrons with a U may settle in several states, and this is the lowest that a search found in this cell.", "The crystal comes out as a metal with its U, which suits insulators: a U favours moments, and an order of charges or orbitals that would open a gap can be missed."]}, "run_times": {"this_property": ["r²SCAN+U single point with electric field gradients, 2 runs (13 atoms, spin-polarised): 6.9 min (486 k-points) and 11 min (1,024 k-points) on 16 vCPUs (Intel Xeon).", "r²SCAN+U single point (13 atoms, 560 k-points, spin-polarised): 8.9 min on 16 vCPUs (Intel Xeon).", "Together these used 7.1 vCPU-hours."]}}